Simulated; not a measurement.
{"formula": "Hg3(BO3)2", "space_group": "R-3c", "property": "relaxed structure and formation energy", "method": {"name": "r²SCAN+rVV10", "program": "dft", "known_error": "On layered crystals in our tests, it missed measured formation enthalpies by 0.08 eV per atom and volumes by 1.9% on average. Its competing phases and elements may have used one too. Put on one zero, their energies agreed within 0.13 meV per atom in nine of ten, but about one magnetic run in fifty ended in another state."}, "notes": ["A learned potential took the relaxation's first steps, and DFT finished it. No distortion of lower symmetry was looked for, except any that an order of spins or orbitals brings, so the crystal may be unstable against one.", "The values with spin–orbit coupling rest on a further run, with no atom moved. All the others leave it out.", "The hull is built from a list of measured and predicted phases of these elements, in the same method. Most of those were relaxed by a learned potential and then loosely by DFT, which in a few left the potential's cell as it was.", "The gap in r²SCAN+rVV10 is typically 20 to 30% too narrow, by our tests."], "caution": "Some of these results are doubtful; see the notes after them.", "values": {"formation_energy_eV_per_atom": -1.448, "energy_above_hull_meV_per_atom": 0, "cohesive_energy_eV_per_atom": 4.35, "band_gap_eV": 2.93, "gap_is_direct": false, "least_direct_gap_eV": 2.99, "density_g_per_cm3": 8.19, "volume_Å3_per_atom": 13.25, "magnetic_order": "none", "formation_energy_with_spin_orbit_eV_per_atom": -1.446, "band_gap_with_spin_orbit_eV": 2.95, "least_direct_gap_with_spin_orbit_eV": 2.99, "dimensions_of_bonding": 2, "is_polar": false, "nearest_neighbours_Å": {"B–O": 1.37, "Hg–O": 2.03}, "neighbours": {"Hg": "4 O (2 at 2.03 and 2 at 2.67 Å, the nearest two 178° apart) [HgO₄, with angles of 71, 85, 111 and 178°; 4 more O at 3.00 to 3.05 Å]", "B": "3 O at 1.37 Å", "O": "1 B at 1.37 Å and 2 Hg at 2.03 and 2.67 Å"}, "shortest_distances_of_other_pairs_Å": {"Hg–B": 2.92, "Hg–Hg": 3.56}, "lowest_mixture_of_other_formulas": [{"formula": "HgB4O7", "space_group": "Pbca", "share_of_atoms": 0.545, "formation_energy_eV_per_atom": -2.251, "structure_is_from": "the Materials Project"}, {"formula": "HgO", "space_group": "Pnma", "share_of_atoms": 0.455, "formation_energy_eV_per_atom": -0.448, "structure_is_from": "the Materials Project"}], "energy_above_that_mixture_meV_per_atom": -17}, "measured": ["Measured at an unlisted temperature: a = 8.894 Å and c = 13.052 Å (Weil, Zeitschrift für Kristallographie - New Crystal Structures 218, 155, 2003; COD 8100358). The relaxed volume is 2.1% smaller. In the measured cell, the relaxed fractional coordinates put every atom within 0.06 Å of its measured place.", "Measured: volume 13.55 Å³/atom (293 K, diffraction)."], "structure": {"cell": {"a": 8.983, "c": 12.519}, "sites": [["Hg", "18e", 0.358, 0, 0.25], ["B", "12c", 0, 0, 0.1149], ["O", "36f", 0.0768, 0.1761, 0.3855]], "relaxed_in": "r²SCAN+rVV10", "before_relaxation": {"source": "a measured one from the Crystallography Open Database", "space_group": "R-3c", "cell": {"a": 8.894, "c": 13.052}, "sites": [["Hg", "18e", 0.3525, 0, 0.25], ["B", "12c", 0, 0, 0.1127], ["O", "36f", 0.0738, 0.1776, 0.3889]]}}, "notes_on_the_results": {"notes": ["Through its 4 O, Hg shares edges with 2 Hg, and corners with 4 B. Through its 3 O, B shares corners with 6 Hg.", "The strongest bonds, judged by their lengths, form layers, and the shortest contact between those is Hg–O at 2.67 Å.", "The formation energy is relative to solid Hg, α-rhombohedral B and O₂ molecules.", "Learned potentials relaxed some other structures of this formula and put them higher, and DFT didn't calculate them, so one may still be lower.", "No moments survive from a start with parallel spins.", "The band gap is indirect, from a point near k = (0.07, 0.3, 0.56) to Γ. The least direct gap lies at Γ. Here k is in the reciprocal axes of the conventional cell."]}, "run_times": {"relaxation_and_ground_state": ["r²SCAN+rVV10 single point, 2 runs (22 atoms): 10 s (3×3×3 k-mesh) and 16 s (32 k-points, spin-polarised) on 4 vCPUs (AMD EPYC).", "r²SCAN+rVV10 relaxation, 3 runs (22 atoms): from 7 s (32 k-points, 2 steps) to 10 s (175 k-points, 2 steps) on 16 vCPUs (AMD EPYC), summing to 27 s.", "r²SCAN+rVV10 single point with band energies (22 atoms, 32 k-points, bands at 44 k-points): 11 s on 16 vCPUs (AMD EPYC).", "r²SCAN+rVV10 single point with band energies, 2 runs (22 atoms, 32 k-points): 14 s (bands at 18 k-points) and 15 s (bands at 15 k-points) on 4 vCPUs (AMD EPYC).", "r²SCAN+rVV10+SOC single point with band energies (22 atoms, 3×3×3 k-mesh, bands at 11 k-points): 12 s on 16 vCPUs (AMD EPYC).", "Together these used 17 vCPU-minutes."]}}